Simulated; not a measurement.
{"formula": "V4MoAl", "space_group": "P4/mmm", "property": "plasma frequency and Fermi velocity", "method": {"name": "r²SCAN", "program": "The DFT code and BoltzTraP2 26.3.1", "known_error": "In our tests on 28 metals, its plasma frequencies missed the measured ones by 13% in the median and were mostly too high, most of all in the magnets Fe and FeSn, at 1.7 and 2.6 times the measured."}, "notes": ["BoltzTraP2 interpolated the bands from 126 irreducible k-points. The sums over the Fermi surface are at 300 K, without spin–orbit coupling. The plasma frequency is Drude's, unscreened. All electrons are taken to have one mean free path λ, which isn't calculated. Correlations that make electrons heavier are left out.", "These are the figures of the magnetic order that is given, and can change much with that order.", "The remaining notes are on the crystal's structure and ground state.", "r²SCAN can give a metal moments that are too large, or that the real one lacks, and can choose the wrong order.", "r²SCAN's large moments on V made several metals' volumes over 5% too large in our tests."], "values": {"plasma_frequency_eV": 3.57, "rms_fermi_velocity_1e5_m_per_s": 3.73, "resistivity_times_mean_free_path_1e-16_ohm_m2": 15.5, "lowest_plasma_frequency_eV": 2.14, "highest_plasma_frequency_eV": 4.1, "resistivity_times_mean_free_path_along_best_axis_1e-16_ohm_m2": 12.1, "resistivity_times_mean_free_path_along_worst_axis_1e-16_ohm_m2": 34.7}, "structure": {"cell": {"a": 3.07, "c": 9.075}, "sites": [["V", "2g", 0, 0, 0.323], ["V", "2h", 0.5, 0.5, 0.1676], ["Mo", "1a", 0, 0, 0], ["Al", "1d", 0.5, 0.5, 0.5]], "relaxed_in": "r²SCAN", "starting_structure": "a calculated one from the Open Quantum Materials Database"}, "ground_state": {"method": "r²SCAN", "program": "dft", "energy_above_hull_meV_per_atom": 54, "magnetic_order": "antiferromagnetic"}, "notes_on_the_results": {"notes": ["The plasma frequency is 4.10 eV in the ab plane and 2.14 along c, with a root mean square of 3.57. On their own k-mesh, these sums have 0.50 states per eV and atom at the Fermi level.", "The resistivity times λ is 12.1 × 10⁻¹⁶ Ω m² in the ab plane and 34.7 along c, with a harmonic mean of 15.5."]}, "run_times": {"this_property": ["r²SCAN single point with band energies, 3 runs (12 atoms, 512 k-points, spin-polarised): from 17 s (bands at 56 k-points) to 47 s (bands at 320 k-points) on 16 vCPUs (AMD EPYC), summing to 85 s.", "BoltzTraP2, band interpolation and Boltzmann transport, 2 runs (12 atoms, 20 bands): 6 s (56 irreducible k-points) and 7 s (126 irreducible k-points) on 4 vCPUs (AMD EPYC).", "Together these used 24 vCPU-minutes."]}}